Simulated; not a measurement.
{"formula": "ScRhIr2B2", "space_group": "Cmmm", "property": "magnetic moments under pressure", "method": {"name": "r²SCAN, from cells of slightly less and more volume with the shape and atoms relaxed, at 0 K", "program": "dft", "known_error": "In our tests of r²SCAN on three strongly magnetic metals, the net moment's fall with pressure was within 12% of the measured one in two of them, but three times too small in YFe₂, and in 29 crystals whose d ln m/d ln V was 1 or more, another meta-GGA found no magnetic order in half, and typically differed by a factor of two in the rest."}, "notes": ["The values leave out spin–orbit coupling.", "The remaining notes are on the crystal's structure and ground state.", "r²SCAN can give a metal moments that are too large, or that the real one lacks, and can choose the wrong order."], "caution": "The crystal's structure or ground state is in some doubt; see the notes after the results.", "structure": {"cell": {"a": 5.528, "b": 9.498, "c": 2.912}, "sites": [["Sc", "2a", 0, 0, 0], ["Rh", "2c", 0.5, 0, 0.5], ["Ir", "4f", 0.25, 0.25, 0.5], ["B", "4i", 0, 0.3341, 0]], "relaxed_in": "r²SCAN", "starting_structure": "a calculated one, made by putting other elements into a structure from the Materials Project or the Crystallography Open Database and relaxing it with the learned potential PET-OMat"}, "values": {"log_moment_slope_with_log_volume": 1.35, "hydrostatic_bulk_modulus_GPa": 258}, "ground_state": {"method": "r²SCAN", "program": "dft", "energy_above_hull_meV_per_atom": 63, "magnetic_order": "antiferromagnetic", "kind_of_order_is_decided_in_this_method": false}, "notes_on_the_results": {"notes": ["With 2% less and more volume (steps of 0.02 in ln V), and the shape and atoms relaxed, in the same magnetic order, the pressure changes by +5.39 and −4.92 GPa, which is a bulk modulus of 258 GPa. Each 1% of volume changes a by 0.36%, b by 0.39% and c by 0.25%.", "The integral of the spin density's size, which is 0.05 μB per atom, changes by −2.57% when squeezed and by +2.83% when stretched, so d ln m/d ln V is 1.35.", "The remaining notes are on the crystal's structure and ground state.", "The magnetic order is undecided, since the lowest states are too close to rank with confidence."]}, "run_times": {"this_property": ["r²SCAN relaxation in a fixed cell, 8 runs (12 atoms, 576 k-points, spin-polarised): from 20 s (1 step) to 42 s (3 steps) on 16 vCPUs (AMD EPYC), summing to 3.9 min."]}}